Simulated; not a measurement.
{"formula": "Li2HfF6", "space_group": "P-31m", "property": "point defect", "of": {"defect": "interstitial Hf"}, "method": {"name": "HSE06 supercell at one k-point, with the atoms held where r²SCAN left them after a search in PBEsol, and corrected for its size", "program": "VASP 6.6.1, with our DFT code for the band gap and the permittivities, and pydefect 0.10.1 for the correction"}, "notes": ["Charges from +4 to −2 were calculated, in a supercell of 72 atoms whose images lie 9.9 Å apart. There, at one mean-value k-point, away from Γ, VASP relaxed 19 defect structures with PBEsol, and then, with r²SCAN, the best at each charge that the defect held. A relaxation stops, often at its first step in the second functional, once it is predicted to gain under 4 meV more in the first or 8 meV in the second, and that gain is counted. One that runs out of steps may have up to 50 meV left. The size correction (after Kumagai and Oba) uses a static permittivity of 7.9 to 9.8 by axis.", "Where Hf has a partly filled d or f shell, its levels are less sure, since its structures and spins come from semilocal functionals, and a hybrid too can misplace such a shell.", "The remaining notes are on the crystal's structure and ground state.", "The gap of a halide in r²SCAN is typically 25 to 35% too narrow, by our tests."], "caution": "Some of these results are doubtful; see the notes after them.", "values": {"host_band_gap_eV": 9.9, "stable_charges": [4, 3, 2, 1, 0, -1, -2], "transition_levels": [{"charges": "+4/+3", "above_valence_band_eV": 5.72, "below_conduction_band_eV": 4.19}, {"charges": "+3/+2", "above_valence_band_eV": 6.71, "below_conduction_band_eV": 3.2}, {"charges": "+2/+1", "above_valence_band_eV": 7.53, "below_conduction_band_eV": 2.37}, {"charges": "+1/0", "above_valence_band_eV": 8.02, "below_conduction_band_eV": 1.89}, {"charges": "0/-1", "above_valence_band_eV": 8.56, "below_conduction_band_eV": 1.35}, {"charges": "-1/-2", "above_valence_band_eV": 9.33, "below_conduction_band_eV": 0.57}]}, "structure": {"cell": {"a": 4.942, "c": 4.62}, "sites": [["Li", "2c", "1/3", "2/3", 0], ["Hf", "1b", 0, 0, 0.5], ["F", "6k", 0.3293, 0, 0.2442]], "relaxed_in": "r²SCAN", "starting_structure": "a measured one from the Crystallography Open Database"}, "ground_state": {"method": "r²SCAN", "program": "our DFT code", "energy_above_hull_meV_per_atom": 0, "magnetic_order": "none"}, "notes_on_the_results": {"notes": ["VASP then ran HSE06 on seven of the defect's structures and on the perfect cell, with the atoms held. Those are the states that were stable in r²SCAN or might become so, with any other spin that lay lowest in PBEsol but that neither of the two could hold, and the hybrid hasn't tested any other charge. The valence-band top is the perfect cell's highest level, moved by r²SCAN's step from its k-point to the true top, and the gap of 9.9 eV is HSE06's by our DFT code. These values leave out spin–orbit coupling, which narrows the ground state's gap by 0.08 eV.", "As the Fermi level rises through the gap, the defect's charge goes from +4 to +3, then +2, then +1, then 0, then −1, then −2. (+4/+3) lies 5.72 eV above the valence-band top and 4.19 eV below the conduction-band bottom. (+3/+2) lies 6.71 eV above the valence-band top and 3.20 eV below the conduction-band bottom. (+2/+1) lies 7.53 eV above the valence-band top and 2.37 eV below the conduction-band bottom. (+1/0) lies 8.02 eV above the valence-band top and 1.89 eV below the conduction-band bottom. (0/−1) lies 8.56 eV above the valence-band top and 1.35 eV below the conduction-band bottom. (−1/−2) lies 9.33 eV above the valence-band top and 0.57 eV below the conduction-band bottom.", "Counting from the valence-band top, the study from r²SCAN's energies, in the same gap, has (+4/+3) at 5.64 eV; (+3/+2) at 6.71 eV; (+2/+1) at 7.33 eV; (+1/0) at 7.86 eV; (0/−1) at 8.41 eV; (−1/−2) at 9.21 eV.", "At a charge of +4, it has 6 F at 2.00 Å, and 2 Li atoms have moved 1.9 to 2.0 Å away from it. At a charge of +3, with one unpaired electron and 90% of the atoms' spin on two Hf, it has 7 F at 2.02 to 2.24 Å, and one Li atom has moved 2.0 Å away from it. At a charge of +2, it has 6 F at 1.92 to 2.27 Å, and one Li atom has moved 1.5 Å away from it. At a charge of +1, with one unpaired electron and 92% of the atoms' spin on three Hf, it has 6 F at 2.08 to 2.19 Å. At a charge of 0, with two unpaired electrons and 88% of the atoms' spin on three Hf, it has 6 F at 2.14 to 2.25 Å.", "Each charge's spin was chosen at a k-point that splits degenerate levels, and in PBEsol unless another came close there, so a higher one may be the true one. Only its likeliest places were calculated, so a lower one may have been missed. At a charge of +3 it has pushed one Li so far that it may have taken that atom's site, and left that atom as the interstitial. The two may then cost less apart. Only the nearest neighbours are listed, so longer bonds may be left out.", "In the study in r²SCAN, the last electron at a charge of −1 and −2 is bound hardly more deeply, if at all, than one that traps itself in the perfect crystal, which gains 1.51 eV with its self-interaction avoided. So it may belong or pass to the host, and those charges may not be stable. HSE06 often makes so wide a gap too narrow, by a few tenths of an eV or, in the widest, by over 2 eV, so levels may lie further from one edge or both than is given, and one just inside the true gap may be missed.", "The remaining notes are on the crystal's structure and ground state.", "Learned potentials relaxed some other structures of this formula and put them higher, and DFT didn't calculate them, so one may still be lower."], "on_the_method": {"known_error": "This sort of defect wasn't checked systematically, but donors' levels deeper than 0.1 eV were 0.3 eV from measured ones on average, and anion vacancies' 0.5 eV."}}, "run_times": {"this_property": ["Our DFT code, r²SCAN single point (9 atoms, 5×5×5 k-mesh): 7 s on 4 vCPUs (Intel Xeon).", "Our DFT code, HSE06 single point with band energies (9 atoms, 4×4×4 k-mesh, bands at 2 k-points): 8 s on 16 vCPUs (AMD EPYC).", "Our DFT code, r²SCAN single point with band energies (9 atoms, 252 k-points, bands at 4 k-points): 10 s on 4 vCPUs (Intel Xeon).", "Our DFT code, r²SCAN DFPT Γ-point phonons, permittivity and Born charges with their ground state (9 atoms, 5×5×5 k-mesh, further k-points of its own for the field's response): 13 s on 16 vCPUs (Intel Xeon).", "pydefect, finite-size charge corrections, 28 runs: 2 to 3 s each on 4 vCPUs, summing to 59 s.", "Its runs, timed or not, include those on the perfect crystal, and the semilocal search for the defect's structures."]}}